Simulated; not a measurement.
{"material": "R-3m Bi₄Se₃(0001) on P-6m2 TaN(10-11)", "family": "joints between two conductors", "design": {"substrate": "TaN P-6m2", "film": "Bi4Se3", "fit": 1}, "method": "One abrupt interface between two stoichiometric slabs in vacuum, at 0 K, with the film strained to the substrate. Indices are on the axes of each space group's standard setting. Each crystal was relaxed beforehand in r²SCAN+rVV10 in VASP. The learned potential PET-MAD ranked its faces and endings, and with D3 chose the arrangement, and but for magnetic metals and some other magnets set the film's thinning and inner displacements and each slab's far face, which DFT holds as they are. r²SCAN+rVV10 in our DFT code (PAW, 480 eV, dipole correction) relaxed up to 6 Å on each side of the interface, and the same atoms of each slab alone, for up to three pairs of endings. The values are those of the pair with the highest work of separation less the cost of its two cuts, which is the potential's less what the bare slabs gain in DFT.", "check_against_measurements": {"summary": "The works were compared with published values for 30 pairs. The 6 pairs of solid elements, whose values rest on estimated surface energies, were 0.27 J/m² off (root mean square), but the 24 of a metal on a carbide, nitride or boride, mostly measured as liquid drops and then raised by 28% (the median by which the solid metals' calculated surface energies exceed their liquids' measured surface tensions), were 1.3 J/m² too high on average, and their differences hardly beat predicting none (1.15 against 1.26 J/m²). The work functions of 41 faces, nearly all of elements, were 0.31 eV off, and 0.11 eV too low on average. Works between other compounds, and the distance, are unchecked. About a fifth of the library was added after this comparison: most of its magnets, ordered alloys and semimetals, every crystal of over 24 atoms, and those with Pr, Nd or a noble gas.", "properties": {"work of separation": {"bar": "missed, with an error in a change of 1.18 J/m², against a bar of 0.45 and 1.44 for predicting no change", "least_change_taken_as_resolved": "1.45 J/m²"}, "contact potential": {"bar": "missed, with an error in a change of 0.41 eV, against a bar of 0.30 and 0.82 for predicting no change", "least_change_taken_as_resolved": "0.45 eV"}}}, "warnings": ["Nothing tests how far the two crystals would react in time, or whether this interface could be grown. Other faces, endings or oxygen contents can give very different values."], "caution": "Some of these results are doubtful; see the notes after them.", "substrate": {"formula": "TaN", "space_group": "P-6m2", "lattice_lengths_A": [2.931, 2.931, 2.881], "face": "(10-11)", "cells_in_the_ending": 1, "outer_planes_before_relaxing": "Ta, N at 0.3 Å, Ta at 1.9 Å, N at 2.2 Å", "on_the_relaxed_bare_face": "each element's outermost atom lies at a depth of 0.0 Å for Ta and 0.4 Å for N", "bare_work_function_eV": 4.31}, "film": {"formula": "Bi4Se3", "space_group": "R-3m", "lattice_lengths_A": [4.275, 4.275, 40.73], "face": "(0001)", "cells_in_the_ending": 1, "outer_planes_before_relaxing": "Se, Bi at 1.5 Å", "on_the_relaxed_bare_face": "each element's outermost atom lies at a depth of 0.0 Å for Se and 1.4 Å for Bi", "note": "The lattice lengths are the unstrained crystal's, and the bare levels the strained film's.", "bare_work_function_eV": 5.39}, "fit": "4 cells of Bi₄Se₃(0001) on 6 of TaN(10-11), with [10-10] along [10-1-2], in 67.5 Å² and 112 atoms; the film is strained by +3.7% and +2.8% in the plane and −5.3% along its normal", "values": {"work_of_separation_J_per_m2": 3.02, "shortest_distance_across_A": 2.57, "contact_potential_eV": 1.08}, "standard_errors": {"contact_potential_eV": 0.14}, "definitions": {"work_of_separation_J_per_m2": "The energy to part the interface into two relaxed slabs, with the film still strained.", "shortest_distance_across_A": "The shortest distance between an atom of the substrate and one of the film.", "contact_potential_eV": "The film's work function less the substrate's, on the bare faces that join.", "standard_errors": "Rough allowances for tied endings, a field in a slab, charge in r²SCAN's bands or a semimetal's gap on the k-mesh. They aren't statistical, and leave out the method's own error."}, "search": ["the learned potential PET-MAD, with D3's dispersion, relaxed 32 placings of 2 pairs of endings, and has a work of separation of 2.83 J/m² for this one", "TaN ends, before relaxing and in one cell of its face, in Ta, N at 0.3 Å, Ta at 1.9 Å, N at 2.2 Å", "Bi₄Se₃ ends, before relaxing and in one cell of its face, in Se, Bi at 1.5 Å"], "other_endings": ["in the same DFT with Bi₄Se₃ ending in Bi, Bi at 1.7 Å, which ranks 0.90 J/m² behind: contact potential +0.30 eV and work of separation 2.12 J/m², with a bare work function of 4.61 eV for Bi₄Se₃ and Bi–Ta nearest across (its joined cell's furthest atom, of Bi, moved 1.50 Å; less sure, for a rearranged joined cell and a slab that may have changed form)"], "bonding": "shortest distance across 2.57 Å (Se–Ta, the film's atom first); contacts within 1.17 times their covalent radii and 0.7 Å of both atoms' shortest: Se–Ta 11.9 per nm² at 2.57–2.73 Å, Bi–Ta 4.4 per nm² at 3.03–3.09 Å", "structure": {"cell_A": [[0.0, 7.678, 0.0], [-8.792, 0.0, 0.0], [0.0, 0.0, 38.4]], "symbols": "N Ta N Ta N Ta N Ta N Ta N Ta N Ta N Ta N Ta N Ta N Ta N Ta N Ta N Ta N Ta N Ta N Ta N Ta N Ta N Ta N Ta N Ta N Ta N Ta N Ta N Ta N Ta N Ta N Ta N Ta N Ta N Ta N Ta N Ta N Ta N Ta N Ta N Ta N Ta N Ta N Ta N Ta Bi Bi Se Bi Se Bi Se Bi Bi Se Bi Se Bi Se Bi Bi Se Bi Se Bi Se Bi Bi Se Bi Se Bi Se", "substrate_atoms": 84, "positions_from_the_learned_potential_A": [[-4.4, 6.83, 6.91], [-5.86, 5.33, 7.15], [-4.4, 4.75, 8.73], [-4.39, 6.95, 9.03], [-5.86, 6.43, 10.65], [-4.39, 4.8, 10.94], [-5.86, 4.29, 12.52], [-5.86, 6.48, 12.84], [-4.4, 5.98, 14.42], [-5.86, 4.34, 14.74], [-5.86, 0.0, 16.32], [-4.4, 6.03, 16.68], [-5.88, 5.55, 18.15], [-7.34, 3.9, 18.5], [-2.93, 2.99, 6.91], [-4.39, 1.49, 7.15], [-2.93, 0.91, 8.73], [-2.93, 3.11, 9.03], [-4.4, 2.59, 10.65], [-2.93, 0.96, 10.94], [-4.4, 0.45, 12.52], [-4.4, 2.65, 12.84], [-2.93, 2.14, 14.42], [-4.4, 0.5, 14.75], [-4.39, 3.84, 16.33], [-2.93, 2.18, 16.68], [-4.4, 1.69, 18.16], [-5.92, 0.06, 18.55], [-1.47, 6.83, 6.91], [-2.93, 5.33, 7.15], [-1.46, 4.75, 8.73], [-1.46, 6.95, 9.03], [-2.93, 6.43, 10.65], [-1.46, 4.8, 10.94], [-2.93, 4.29, 12.52], [-2.93, 6.48, 12.84], [-1.47, 5.98, 14.41], [-2.93, 4.34, 14.75], [-2.94, 7.67, 16.33], [-1.48, 6.03, 16.66], [-2.93, 5.53, 18.16], [-4.39, 3.87, 18.59], [-0.0, 2.99, 6.91], [-1.46, 1.49, 7.15], [-8.79, 0.91, 8.73], [-8.79, 3.11, 9.03], [-1.47, 2.59, 10.65], [-8.79, 0.96, 10.94], [-1.47, 0.45, 12.52], [-1.47, 2.65, 12.84], [-0.0, 2.14, 14.4], [-1.47, 0.5, 14.74], [-1.47, 3.84, 16.31], [-0.0, 2.19, 16.65], [-1.46, 1.69, 18.16], [-2.93, 0.03, 18.61], [-7.33, 6.83, 6.91], [-8.79, 5.33, 7.15], [-7.33, 4.75, 8.73], [-7.32, 6.95, 9.03], [-8.79, 6.43, 10.65], [-7.33, 4.8, 10.94], [-0.0, 4.29, 12.52], [-8.79, 6.48, 12.84], [-7.33, 5.98, 14.4], [-0.0, 4.34, 14.73], [-0.01, 0.0, 16.3], [-7.33, 6.04, 16.64], [-8.79, 5.54, 18.11], [-1.43, 3.88, 18.53], [-5.86, 2.99, 6.91], [-7.32, 1.49, 7.15], [-5.86, 0.91, 8.73], [-5.86, 3.11, 9.03], [-7.33, 2.59, 10.65], [-5.86, 0.96, 10.94], [-7.33, 0.45, 12.52], [-7.33, 2.65, 12.84], [-5.86, 2.14, 14.41], [-7.33, 0.5, 14.73], [-7.33, 3.85, 16.3], [-5.85, 2.2, 16.65], [-7.33, 1.71, 18.09], [-8.79, 0.06, 18.52], [-4.98, 7.43, 31.49], [-0.58, 2.3, 29.82], [-2.78, 1.02, 27.4], [-4.98, 7.41, 25.96], [-2.8, 6.28, 24.18], [-2.77, 1.09, 22.61], [-4.55, 7.25, 20.66], [-0.58, 7.43, 31.49], [-4.97, 2.3, 29.82], [-7.18, 1.02, 27.4], [-0.58, 7.41, 25.96], [-6.98, 5.98, 24.15], [-7.63, 0.49, 21.24], [-1.34, 6.99, 20.63], [-7.17, 3.59, 31.49], [-2.78, 6.14, 29.82], [-4.98, 4.86, 27.4], [-7.18, 3.57, 25.96], [-4.89, 2.41, 24.13], [-4.89, 4.97, 22.67], [-5.92, 3.23, 20.58], [-2.78, 3.59, 31.49], [-7.17, 6.14, 29.82], [-0.58, 4.86, 27.4], [-2.78, 3.57, 25.96], [-0.76, 2.17, 24.29], [-8.71, 3.47, 21.12], [-2.82, 3.48, 20.7]], "relaxed_positions_A": [[-4.4, 6.83, 6.91], [-5.86, 5.33, 7.15], [-4.4, 4.75, 8.73], [-4.39, 6.95, 9.03], [-5.86, 6.43, 10.65], [-4.39, 4.8, 10.94], [-5.86, 4.29, 12.52], [-5.86, 6.48, 12.84], [-4.39, 5.97, 14.44], [-5.86, 4.33, 14.74], [-5.86, -0.02, 16.34], [-4.4, 6.01, 16.67], [-5.88, 5.52, 18.16], [-7.34, 3.88, 18.51], [-2.93, 2.99, 6.91], [-4.39, 1.49, 7.15], [-2.93, 0.91, 8.73], [-2.93, 3.11, 9.03], [-4.4, 2.59, 10.65], [-2.93, 0.96, 10.94], [-4.4, 0.45, 12.52], [-4.4, 2.65, 12.84], [-2.93, 2.13, 14.44], [-4.39, 0.48, 14.74], [-4.39, 3.81, 16.36], [-2.93, 2.16, 16.67], [-4.4, 1.68, 18.17], [-5.92, 0.03, 18.56], [-1.47, 6.83, 6.91], [-2.93, 5.33, 7.15], [-1.46, 4.75, 8.73], [-1.46, 6.95, 9.03], [-2.93, 6.43, 10.65], [-1.46, 4.8, 10.94], [-2.93, 4.29, 12.52], [-2.93, 6.48, 12.84], [-1.47, 5.97, 14.43], [-2.93, 4.32, 14.75], [-2.94, 7.65, 16.37], [-1.47, 6.01, 16.66], [-2.93, 5.51, 18.17], [-4.39, 3.85, 18.58], [-0.0, 2.99, 6.91], [-1.46, 1.49, 7.15], [-8.79, 0.91, 8.73], [-8.79, 3.11, 9.03], [-1.47, 2.59, 10.65], [-8.79, 0.96, 10.94], [-1.47, 0.45, 12.52], [-1.47, 2.65, 12.84], [-0.0, 2.13, 14.42], [-1.47, 0.48, 14.74], [-1.47, 3.81, 16.34], [-0.0, 2.16, 16.64], [-1.45, 1.67, 18.17], [-2.93, 0.01, 18.6], [-7.33, 6.83, 6.91], [-8.79, 5.33, 7.15], [-7.33, 4.75, 8.73], [-7.32, 6.95, 9.03], [-8.79, 6.43, 10.65], [-7.33, 4.8, 10.94], [0.0, 4.29, 12.52], [-8.79, 6.48, 12.84], [-7.32, 5.97, 14.42], [-0.0, 4.33, 14.73], [-0.0, -0.02, 16.33], [-7.33, 6.01, 16.64], [-8.78, 5.52, 18.14], [-1.43, 3.85, 18.53], [-5.86, 2.99, 6.91], [-7.32, 1.49, 7.15], [-5.86, 0.91, 8.73], [-5.86, 3.11, 9.03], [-7.33, 2.59, 10.65], [-5.86, 0.96, 10.94], [-7.33, 0.45, 12.52], [-7.33, 2.65, 12.84], [-5.86, 2.13, 14.43], [-7.33, 0.49, 14.73], [-7.32, 3.82, 16.33], [-5.85, 2.17, 16.65], [-7.33, 1.7, 18.12], [-8.78, 0.03, 18.53], [-4.95, 7.42, 31.61], [-0.55, 2.29, 29.94], [-2.76, 1.01, 27.51], [-4.95, 7.4, 26.08], [-2.75, 6.27, 24.25], [-2.75, 1.05, 22.76], [-4.57, 7.26, 20.69], [-0.55, 7.42, 31.61], [-4.95, 2.29, 29.94], [-7.15, 1.01, 27.51], [-0.56, 7.4, 26.08], [-7.0, 5.95, 24.22], [-7.67, 0.51, 21.31], [-1.32, 6.99, 20.7], [-7.15, 3.58, 31.61], [-2.75, 6.13, 29.94], [-4.95, 4.85, 27.51], [-7.15, 3.56, 26.08], [-4.88, 2.4, 24.19], [-4.88, 4.96, 22.79], [-5.93, 3.25, 20.64], [-2.75, 3.58, 31.61], [-7.15, 6.13, 29.94], [-0.56, 4.85, 27.51], [-2.76, 3.56, 26.08], [-0.74, 2.15, 24.36], [-8.72, 3.48, 21.21], [-2.79, 3.43, 20.74]], "largest_force_eV_per_A": 0.039}, "notes_on_the_results": {"warnings": ["Bi₄Se₃ has few states at its Fermi level, which its faces, strain or doping can therefore move, and it's calculated without spin–orbit coupling. On this k-mesh its slab shows a gap of 0.28 eV, within which that level is unsure, and the standard errors allow half of it.", "The joined cell has rearranged, moving an atom of Bi in Bi₄Se₃ by 2.0 Å, and another search could end elsewhere.", "The crystals have begun to react or mix, and the values include that. These atoms have lost at least half of their shortest bonds to their own crystal, and are bonded to the other: 1 Bi of Bi₄Se₃ (from Se to Ta)."]}, "run_times": ["structure search with the learned potential PET-MAD and D3 (112 atoms): 182 s on 16 vCPUs (Intel Xeon).", "r²SCAN+rVV10 relaxation of a slab in our DFT code, 5 runs (28 to 112 atoms): 34 to 243 s each on 16 vCPUs (Intel Xeon).", "r²SCAN+rVV10 single point of a slab in our DFT code, 2 runs (112 atoms): 533 to 952 s each on 60 vCPUs (Intel Xeon).", "r²SCAN+rVV10 single point of a slab in our DFT code, 3 runs (28 to 84 atoms): 99 to 467 s each on 16 vCPUs (Intel Xeon)."]}